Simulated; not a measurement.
{"formula": "RbTaO3", "space_group": "C2/m", "property": "relaxed structure and formation energy", "method": {"name": "r²SCAN", "program": "dft", "known_error": "On oxides and halides in our tests, it missed measured formation enthalpies by 0.07 eV per atom and volumes by 1% on average. Its competing phases and elements may have used any of our builds. Put on one zero, their energies agreed within 0.13 meV per atom in nine of ten, but about one magnetic run in fifty ended in another state."}, "notes": ["The values with spin–orbit coupling rest on a further run, with no atom moved. All the others leave it out.", "The hull is built from a list of measured and predicted phases of these elements, in the same method. Most of those were relaxed by a learned potential and then loosely by DFT, which in a few left the potential's cell as it was.", "In our tests the cohesive energies of 22 transition metals missed by 0.4 eV per atom on average, and a compound carries its elements' errors in proportion.", "A label such as Rb1 counts that element's sites, in the structure's order.", "The formation energy is relative to bcc Rb, bcc Ta and O₂ molecules.", "In a wide-gap oxide of Ti, V, Nb, Ta, Mo or W, the gap in r²SCAN is typically 0 to 15% below the measured edge of absorption, by our tests."], "caution": "Some of these results are doubtful; see the notes after them.", "values": {"formation_energy_eV_per_atom": -2.854, "energy_above_hull_meV_per_atom": 0, "cohesive_energy_eV_per_atom": 6.3, "band_gap_eV": 4.12, "gap_is_direct": false, "least_direct_gap_eV": 4.2, "density_g_per_cm3": 6.27, "volume_Å3_per_atom": 16.66, "magnetic_order": "none", "formation_energy_with_spin_orbit_eV_per_atom": -2.851, "band_gap_with_spin_orbit_eV": 4.09, "least_direct_gap_with_spin_orbit_eV": 4.17, "dimensions_of_bonding": 3, "is_polar": false, "nearest_neighbours_Å": {"Ta–O": 1.81, "Rb–O": 2.68}, "neighbours": {"Rb1": "6 O (2 at 2.77, 2 at 2.85 and 2 at 3.45 Å) [2 more O at 3.89 Å]", "Rb2": "8 O (1 at 2.68, 3 at 2.87 and 4 at 3.10 Å) [1 more O at 3.58 Å]", "Ta1": "6 O (2 at 1.92, 2 at 2.00 and 2 at 2.06 Å) [TaO₆ octahedron, angles 77 to 98°]", "Ta2": "6 O (5 at 1.81 to 2.02 and 1 at 2.32 Å) [TaO₆ octahedron, uneven bonds, angles 73 to 100°]", "O1": "3 Ta (2 at 2.06 and 1 at 2.32 Å, the nearest two 103° apart) and 1 Rb at 2.68 Å", "O2": "1 Ta at 1.81 Å and 3 Rb (2 at 2.85 and 1 at 2.87 Å)", "O3": "2 Ta at 1.92 and 2.02 Å (176° apart) and 3 Rb (2 at 3.10 and 1 at 3.45 Å)", "O4": "2 Ta at 1.98 and 2.00 Å (111° apart) and 2 Rb at 2.77 and 2.87 Å"}, "shortest_distances_of_other_pairs_Å": {"Ta–Ta": 3.23, "Rb–Rb": 3.56, "Rb–Ta": 3.56}, "lowest_mixture_of_other_formulas": [{"formula": "Rb8Ta6O19", "space_group": "I4/m", "share_of_atoms": 0.6, "formation_energy_eV_per_atom": -2.759, "structure_is_from": "the Materials Project"}, {"formula": "Rb3Ta5O14", "space_group": "Pnma", "share_of_atoms": 0.4, "formation_energy_eV_per_atom": -2.962, "structure_is_from": "the Materials Project"}], "energy_above_that_mixture_meV_per_atom": -14}, "measured": ["Measured at an unlisted temperature: a = 9.589 Å, b = 8.505 Å, c = 8.135 Å and β = 94.87° (Angewandte Chemie (German Edition) 90, 387, 1978; COD 1528059). The relaxed volume is 0.8% larger. In the measured cell, the relaxed fractional coordinates put every atom within 0.05 Å of its measured place.", "Measured: volume 16.53 Å³/atom (diffraction)."], "structure": {"cell": {"a": 9.614, "b": 8.52, "c": 8.169, "beta": 95.06}, "sites": [["Rb", "4g", 0, 0.234, 0], ["Rb", "4i", 0.3382, 0, 0.2608], ["Ta", "4h", 0, 0.1894, 0.5], ["Ta", "4i", 0.2604, 0, 0.6959], ["O", "4i", 0.1227, 0, 0.448], ["O", "4i", 0.3315, 0, 0.909], ["O", "8j", 0.1135, 0.34, 0.3977], ["O", "8j", 0.1197, 0.1672, 0.7111]], "relaxed_in": "r²SCAN", "before_relaxation": {"source": "a measured one from the Crystallography Open Database", "space_group": "C2/m", "cell": {"a": 9.589, "b": 8.505, "c": 8.135, "beta": 94.87}, "sites": [["Rb", "4g", 0, 0.2305, 0], ["Rb", "4i", 0.337, 0, 0.256], ["Ta", "4h", 0, 0.1903, 0.5], ["Ta", "4i", 0.2591, 0, 0.6949], ["O", "4i", 0.121, 0, 0.451], ["O", "4i", 0.327, 0, 0.909], ["O", "8j", 0.113, 0.342, 0.396], ["O", "8j", 0.119, 0.166, 0.71]]}}, "notes_on_the_results": {"notes": ["A learned potential took the relaxation's first steps, and DFT finished it. Its relaxation looked for no distortion of lower symmetry, except any that an order of spins or orbitals brings. A separate calculation of its harmonic phonons, in the same method, gave an imaginary mode. That may mean that the crystal would distort at 0 K. These values are for the structure as given.", "Through its 6 O, Ta1 shares edges with 3 Ta, and corners with 2 Ta (Ta–O–Ta 176°). Through its 6 O, Ta2 shares edges with 2 Ta, and corners with 2 Ta (Ta–O–Ta 176°). That count leaves out Rb.", "Another structure of this formula, one from the Materials Project in space group P-1, lies 8 meV per atom above the crystal.", "The relaxed crystal is itself among the listed phases, one from the Materials Project, and the Materials Project or the COD lists a sample in its space group.", "No moments survive from a start with parallel spins.", "The band gap is indirect, from the zone-boundary point k = (0.5, 0.5, 0) to the zone-boundary point k = (1, 0, 0). The least direct gap lies at a point near k = (0, 0.7, 0). Here k is in the reciprocal axes of the conventional cell."]}, "run_times": {"relaxation_and_ground_state": ["r²SCAN single point, 2 runs (20 atoms): 9 s (18 k-points) and 20 s (32 k-points, spin-polarised) on 4 vCPUs (AMD EPYC).", "r²SCAN single point (20 atoms, 128 k-points): 10 s on 16 vCPUs (AMD EPYC).", "r²SCAN relaxation (20 atoms, 32 k-points, 6 steps): 11 s on 16 vCPUs (AMD EPYC).", "r²SCAN single point with band energies, 2 runs (20 atoms, 32 k-points): 9 s (bands at 30 k-points) and 14 s (bands at 88 k-points) on 16 vCPUs (AMD EPYC).", "r²SCAN single point with band energies (20 atoms, 32 k-points, bands at 8 k-points): 13 s on 4 vCPUs (AMD EPYC).", "r²SCAN+SOC single point with band energies (20 atoms, 18 k-points, bands at 13 k-points): 13 s on 16 vCPUs (AMD EPYC).", "Together these used 18 vCPU-minutes."]}}